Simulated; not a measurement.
{"formula": "La4RhZn3", "space_group": "P4/mmm", "property": "orbital make-up of the electronic states", "method": {"name": "r²SCAN, with Löwdin's projections of the states", "program": "our DFT code", "known_error": "In our tests on 61 crystals, our DFT code and VASP agreed within 0.05 eV on a centre and 1 point on a share nine times in ten, but another choice of orbitals often changes a share by 10 to 60% of itself, and typically moves a centre by 0.1 eV, or by 0.3 for an early metal's d and 0.7 for a metal's p."}, "notes": ["Our DFT code projects the states on free atoms' orbitals, made orthogonal by Löwdin's method, and our own script averages over energy, so counts and shares are approximate.", "A shell's centre is the mean energy of the middle 80% of its filled states, over all its element's atoms, and its marks are the means around their 10% and 90% points. Its count includes its share of the bonds, so a formally empty shell has one too.", "In our tests against measurement (in arXiv:1505.05245 and arXiv:2007.11150), r²SCAN put the d states of Zn and Cd 1.6 to 3.2 eV too high.", "Energies are from the Fermi level, and states are counted down to −12 eV, or −17 for La 5d and Zn 3d. A shell may have gaps between its marks, so its centre is a mean and needn't be a level. Weight in a distant band can pull a mark far out, and the centre too.", "Densities of states are of both spins, and are converged to about 5%, except beside narrow peaks and in dips. Those at the Fermi level are averaged over about 0.1 eV, so beside a steep edge they take in its tail.", "The rest of the states lies in shells that aren't named, such as most elements' outer s, or in no orbital, as between the atoms. Most metals' empty p shells aren't projected on, so their neighbours' counts and shares take in part of that weight.", "The d shell of La is wide enough to take in part of the neighbours' states, so its weight in the filled states and at the Fermi level can be too high.", "The f shell of La is empty in the free atom, so its count is mixed in from other states, and its weight in the filled states and at the Fermi level depends much on the projection."], "structure": {"cell": {"a": 3.721, "c": 14.784}, "sites": [["La", "2g", 0, 0, 0.1121], ["La", "2g", 0, 0, 0.3729], ["Rh", "1c", 0.5, 0.5, 0], ["Zn", "1d", 0.5, 0.5, 0.5], ["Zn", "2h", 0.5, 0.5, 0.2467]], "relaxed_in": "r²SCAN", "starting_structure": "a calculated one from the Alexandria database"}, "values": {"filled_shells": {"La 5d": {"electrons_per_atom": 2.5, "centre_eV": -1.76, "lower_mark_eV": -4.3, "upper_mark_eV": -0.2}, "La 4f": {"electrons_per_atom": 0.2, "centre_eV": -1.21, "lower_mark_eV": -3.4, "upper_mark_eV": -0.1}, "Rh 4d": {"electrons_per_atom": 8.4, "centre_eV": -2.21, "lower_mark_eV": -2.9, "upper_mark_eV": -1.2}, "Zn 3d": {"electrons_per_atom": 9.9, "centre_eV": -7.17, "lower_mark_eV": -7.2, "upper_mark_eV": -7.1}}, "states_at_the_fermi_level_per_eV_per_atom": 0.98, "mean_states_per_eV_per_atom_in_ranges_from_the_fermi_level": {"−1.5 to 0 eV": 0.74, "−0.3 to 0 eV": 0.9, "0 to 0.3 eV": 0.87, "0 to 1.5 eV": 0.96}, "shares_at_the_fermi_level_percent": {"La 5d": 68, "La 4f": 7, "Rh 4d": 4, "Zn 3d": 1, "the rest": 20}, "states_at_the_fermi_level_per_eV_per_atom_of_its_element": {"La 5d": 1.34, "La 4f": 0.13, "Rh 4d": 0.35, "Zn 3d": 0.022}}, "ground_state": {"method": "r²SCAN", "program": "our DFT code", "energy_above_hull_meV_per_atom": 51, "magnetic_order": "none"}, "notes_on_the_results": {"notes": ["Within 1.5 eV of the Fermi level the density of states, per eV and atom and averaged over about 0.1 eV, is highest (1.73) at +1.40 eV. Within 1.5 eV of the Fermi level it is lowest (0.39) at the lower end of that range."]}, "run_times": {"this_property": ["Our DFT code, r²SCAN single point with density of states (8 atoms, 300 k-points, 1,620-point k-mesh for the density of states): 16 s on 16 vCPUs (AMD EPYC)."]}}